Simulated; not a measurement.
{"material": "amorphous SiO₂/largely crystalline HfO₂ with an oxide layer of 75% V and 25% Lu", "family": "dipole layers between amorphous silica and largely crystalline hafnia", "design": {"dopant": "Lu", "codopant": "V", "share": 75}, "added_cations_1e14_per_cm2": {"Lu": 1.81, "V": 5.44}, "method": "Learned potentials made this structure. NEP89 quenched the two films, and PET-MAD relaxed them, and then, with every mass set to 25 u, melted the middle of the stack at 5000 K, held it at 3200 K for 4.5 ps, cooled it to 1400 K in 9 ps and then to 100 K, and relaxed it. r²SCAN in our DFT code at 500 eV (PAW, Γ point, dipole correction) then relaxed it for up to 12 steps, towards 0.12 eV/Å. Atoms tagged 0 stayed where the potentials put them, and those tagged 2 moved as one body. The undoped stacks' and crystalline oxides' values were calculated beforehand in our DFT code, with the same PAW files. A threshold shift is the vacuum step of a blank, which is the same stack with a layer of HfO₂, less this stack's.", "check_against_measurements": {"summary": "This method missed its check against measured shifts twice. At first, against the stack with no layer, only three of La, Al, Y, Mg and Sc had the right sign, where four were asked. The blank was brought in after that, and Ti, Ta, Sr and three lanthanides were tried, the last with Y standing in for them in the melt. Differences between layers were then 0.32 V off (root mean square), where 0.25 was allowed and predicting no change gives 0.44. Against the blank, ten of the 11 shifts were too negative, and two of the three measured as positive weren't reproduced. The most negative shift was about twice the largest reported for it, and for the four new elements with negative measured shifts, differences were no better than predicting none. So the check supports a large change's direction, and not its size. Most measured doses are unknown, and two values are inferred from abstracts. The other elements, and the gap, thickness and energy, are unchecked.", "properties": {"threshold shift": {"bar": "missed, with differences between layers 0.32 V off, where 0.25 was allowed and predicting no change gives 0.44, and two of three measured positive shifts not reproduced", "least_change_taken_as_resolved": "0.75 V"}}}, "limits": "There is no silicon channel, gate metal or fixed charge, and the layer was put at the interface by hand. The potentials have no explicit long-range electrostatics. PET-MAD's energies favour large dipoles more than r²SCAN's do, so it probably exaggerates differences between layers. The slab's free faces can set its gap. The melt's height is fixed by an assumed volume for each oxide, which the added thickness mostly repeats.", "zero_of_the_shifts": "The blank only adds HfO₂ to HfO₂, which should shift nothing, yet its vacuum step lies 0.26 ± 0.05 V from that of the stack with no layer, for an unknown cause. So the zero of these shifts is unsure by about that much, and those from the blank were mostly more negative than the measured ones. This layer's mean shift is negative from the blank and positive from the stack with no layer, so the calculation doesn't show which way it moves a threshold.", "cells": 127, "threshold_shift_V": {"mean": -0.112, "standard_error": 0.066}, "added_thickness_angstrom": {"mean": 3.362, "standard_error": 0.024}, "slab_gap_r2SCAN_plus_HSE06_opening_eV": {"mean": 3.086, "standard_error": 0.045}, "energy_per_cation_from_crystalline_oxide_eV": {"mean": -0.137, "standard_error": 0.032}, "single_cells_shifts_V": [-0.09, 0.31, 0.88, -0.02, -0.53, 0.56, -0.13, -0.56, -0.15, -1.4, -1.65, -0.35, 0.75, -0.18, -0.23, 0.15, 0.78, -1.36, -0.84, 0.0, -0.08, 0.8, -0.15, 0.07, -0.24, -0.02, -0.04, -0.15, -1.02, 0.49, -0.17, -0.5, -1.02, -1.4, 1.24, -0.84, 0.91, -0.3, -1.42, 1.89, 1.02, -0.17, -0.13, 0.91, 0.55, 0.45, 1.08, -0.58, 1.76, -0.88, -0.83, -0.41, 0.87, 0.08, -1.2, -0.93, 0.68, -0.67, -0.94, -1.08, -0.15, -1.06, -0.63, -1.21, 0.77, 0.76, -0.4, -1.69, -0.18, 0.13, 0.26, 0.77, 0.32, 0.7, -0.51, -0.56, -0.41, -1.46, 0.01, -0.38, -0.7, -0.05, -1.16, -0.07, 0.18, 0.09, 0.33, 0.28, 0.35, 0.35, 0.41, 0.94, 0.11, -0.21, -0.46, -1.16, 0.77, -0.48, -1.34, -0.73, -1.17, -0.17, 0.29, 1.33, -0.3, -0.93, 0.01, 0.79, -0.52, -0.34, -0.56, -0.37, -0.22, -0.07, -0.13, -0.67, 0.02, 0.41, 0.7, 0.63, 0.17, 1.12, 0.09, 0.37, -0.52, 0.96, -1.25], "report": "Means over 127 cells, each ± its standard error. Learned potentials melted, quenched and relaxed them, and r²SCAN relaxed their middles further.\nLeft out: 1 because the gap was under 0.2 eV.\nThreshold shift from the blank: −0.11 ± 0.07 V. Single cells scatter by 0.74 V, with quartiles of −0.56, −0.13 and +0.36 V.\nThat is a dipole of −0.04 ± 0.02 D for each added cation, counted positive where the hafnia's side is positive.\nFrom the stack with no layer, the shift would be +0.15 ± 0.07 V. The check against measurements didn't settle which zero is better.\nFormal ionic charges on the same atoms, with no electronic screening, would give −0.39 ± 0.35 V from the blank.\nIn 4 of the cells, HSE06 at fixed atoms moves the shift by +0.01 ± 0.03 V. That isn't included.\nNo measured shift was compared for Lu.\nNo measured shift was compared for V.\nLu: effective coordination number 5.2, with Lu–O bonds of 2.19 Å. Of its oxygens, 31% also bind Si and 46% Hf. Its depths have a standard deviation of 2.2 Å.\nV: effective coordination number 3.9, with V–O bonds of 1.72 Å. Of its oxygens, 19% also bind Si and 55% Hf. Its depths have a standard deviation of 1.9 Å.\nAgainst the stack with no layer, Si–O–Si bridges change by −0.5 ± 0.2 a cell, and oxygens on just one Si by +1.0 ± 0.4. Against the blank, whose HfO₂ itself opens about two bridges, they change by +1.6 ± 0.2 and −3.1 ± 0.4.\nThickness added to the stack with no layer: +3.36 ± 0.02 Å. The melt was held 3.18 Å taller, by an assumed 43.8 Å³ for each added cation with its oxygen, so this thickness mostly repeats an input.\nGap of the whole slab: 3.09 ± 0.05 eV, against 5.09 in the blank. It is r²SCAN's mean of 1.87 eV, plus the 1.22 eV that HSE06 adds in 4 of the cells.\nIn r²SCAN the highest filled state lies 93% on O, with 37% in the two unmelted outer layers. In r²SCAN the lowest empty state lies 72% on V, 25% on O, with 0% in the two unmelted outer layers. A state's shares are as our DFT code divides it among the atoms, and another division would give other shares.\nEnergy to take in a cation from Lu₂O₃ (space group 206, relaxed in r²SCAN in VASP) and V₂O₅ (space group 59, relaxed in r²SCAN in VASP): −0.14 ± 0.03 eV. It includes what the fast quench leaves in the glass.\nr²SCAN's root mean square force on the melted atoms was 0.19 eV/Å before it relaxed them. The largest force left in a cell has a median of 0.10 eV/Å, and is at most 4.53.", "run_times": ["melt and quench of 2 cells with the learned potential PET-MAD, 64 runs (170 atoms): 2,165 to 5,495 s each on 4 vCPUs (AMD EPYC, Intel Xeon).", "r²SCAN relaxation in our DFT code, 128 runs (170 atoms): 115 to 897 s each on 16 vCPUs (AMD EPYC, Intel Xeon).", "HSE06 single point in our DFT code, 4 runs (170 atoms): 672 to 1,406 s each on 16 vCPUs (AMD EPYC, Intel Xeon)."]}